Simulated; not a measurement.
{"formula": "HgScCl3", "space_group": "R-3", "property": "refractive index and optical absorption", "method": {"name": "r²SCAN+rVV10 by independent particles, moved to HSE06's gap, without excitons, local fields, phonons or spin–orbit coupling", "program": "dft", "known_error": "In our tests on 54 crystals with direct gaps over 1.2 eV, it missed the refractive index measured below the gap by 3% on average, while Abbe numbers were about a quarter too high, and absorption near the edge was often only half the measured."}, "notes": ["Local fields would lower the index and the absorption most for light polarised perpendicular to its layers. In our tests on four layered semiconductors, that index less the one within the layers was 0.2 to 0.6 too high, so a large birefringence may be half the real one, and a small one many times too small or of the wrong sign. If p, d or f levels of Hg form a band edge, spin–orbit coupling mixes them, which can brighten a weak or forbidden transition, though not one that parity forbids, and can shrink the spread between polarisations.", "The onsets share the error of HSE06's gap. In our tests on 150 semiconductors to which it gave 1 to 4 eV, HSE06 missed the measured gap by 0.3 eV on average, and was up to about 1 eV too narrow in ionic ones."], "caution": "Some of these results are doubtful; see the notes after them.", "values": {"refractive_index_at_long_wavelengths": 1.96, "electronic_permittivity": 3.85, "refractive_index_at_589_nm": 2.09, "refractive_index_at_589_nm_by_polarisation": {"across c": 2.11, "along c": 2.05}, "birefringence_at_long_wavelengths": 0.051, "birefringence_at_589_nm": 0.059, "abbe_number": null, "onset_of_direct_absorption_at_1_per_μm_eV": 2.23, "onset_above_band_gap_eV": 0.75, "onset_of_direct_absorption_at_10_per_μm_eV": 4.39, "direct_absorption_at_589_nm_per_μm": 0.7, "efficiency_of_an_ideal_solar_cell_0.5_μm_thick_by_direct_absorption_percent": 12.3}, "structure": {"cell": {"a": 6.301, "c": 26.644}, "sites": [["Hg", "6c", 0, 0, 0.1631], ["Sc", "6c", 0, 0, 0.3331], ["Cl", "18f", 0.0008, 0.3556, 0.0534]], "relaxed_in": "r²SCAN+rVV10", "starting_structure": "a calculated one from the Alexandria database"}, "ground_state": {"method": "r²SCAN+rVV10", "program": "dft", "energy_above_hull_meV_per_atom": 91, "magnetic_order": "none"}, "notes_on_the_results": {"notes": ["Every transition is moved up by 0.55 eV, which makes the least direct gap 1.95 eV, as in HSE06. The band gap in HSE06 is 1.47 eV, and without phonons nothing is absorbed between the two.", "The transition across r²SCAN+rVV10's least direct gap, at Γ, is weak: its Kane energy 2|p|²/m is 0.06 eV, as a mean over polarisations (0.09 across c and 0.00 along c). That is summed over the 2 transitions within about 0.03 eV of the lowest. The first transition at that point whose mean Kane energy is 1 eV or more lies 2.76 eV higher.", "Some polarisation reaches 1 per μm at 2.19 eV, and at 2.31 eV all of them do, a spread of 0.13 eV. By axis, it is first reached at 2.19 eV across c and 2.31 eV along c.", "Up to 9 eV, the mean ε₂, smoothed by 0.1 eV, has peaks of 0.57 at 2.8 eV, 5.3 at 5.1 eV, 5.1 at 5.6 eV and 5.6 at 7.1 eV.", "Light of 589 nm lies above the direct gap, so the index there is the real part of a complex one, which we haven't tested and which can change fast with the wavelength. The mean index rises by 0.0598 from 656 to 486 nm, for an Abbe number of 18.3, which doesn't count, since the crystal absorbs at or near those wavelengths.", "Sunlight (AM1.5G) offers 30.0 mA/cm² above the band gap of 1.47 eV, of which a film 500 nm thick on a mirror, with no reflection at its front, absorbs 11.6 by direct transitions. With only the radiative loss of a perfect absorber with that gap, a film's efficiency would be 12.3%. With so indirect a gap a real film also absorbs with a phonon's help, as silicon does, and could be far more efficient.", "The remaining notes are on the crystal's structure and ground state.", "At its size, the gap in r²SCAN+rVV10 is typically 20 to 40% too narrow, by our tests, and can be under half the real one."]}, "run_times": {"this_property": ["HSE06 single point with band energies (10 atoms, 49 k-points, bands at 4 k-points): 21 s on 16 vCPUs (Intel Xeon).", "r²SCAN+rVV10 single point with independent-particle optics (10 atoms, 81 k-points, 116 bands, k·p interpolation between the k-points): 25 s on 4 vCPUs (AMD EPYC).", "r²SCAN+rVV10 single point with independent-particle optics (10 atoms, 81 k-points, 1 k-point for the optics, 27 empty bands): 26 s on 4 vCPUs (Intel Xeon).", "Together these used 9.0 vCPU-minutes."]}}